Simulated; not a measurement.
{"formula": "Sc5Si3", "space_group": "P6_3/mcm", "property": "dilute substitutional solute", "of": {"solute": "As"}, "method": {"name": "r²SCAN supercell, relaxed in a fixed cell and corrected for its strain", "program": "dft", "known_error": "In pure non-magnetic metals, plain r²SCAN missed 22 measured heats of solution by 0.13 eV on average and up to 0.5, 32 changes of volume by 0.6 Å³ and up to 3.8, with transition metals' the worst, and 18 bindings with a vacancy by 0.07 eV and up to 0.2, and all three heats at saturation were 0.3 to 0.7 eV too high; no compound was checked."}, "notes": ["One atom of As took the place of one of Si or Sc in a supercell of 48 atoms that repeats every 9.8 Å, and the atoms were relaxed in the fixed cell. Each of three unlike sites was calculated.", "An element's sites are numbered in the order in which the structure lists them."], "caution": "The crystal's structure or ground state is in some doubt; see the notes after the results.", "structure": {"cell": {"a": 7.889, "c": 5.833}, "sites": [["Sc", "4d", "1/3", "2/3", 0], ["Sc", "6g", 0.2421, 0, 0.25], ["Si", "6g", 0.6058, 0, 0.25]], "relaxed_in": "r²SCAN", "starting_structure": "a calculated one from the Materials Project"}, "values": {"replaces": "Si", "heat_of_solution_from_its_element_eV": -3.45, "chemical_potential_of_the_replaced_atom_for_that_heat_from_its_element_eV": -2.16, "heat_of_solution_at_saturation_eV": -0.11, "change_of_volume_Å3_per_solute_atom": -0.8, "strongest_binding_with_a_neighbouring_vacancy_that_is_not_rare_at_that_chemical_potential_eV": 0.01, "that_vacancy_is_of": "Si"}, "ground_state": {"method": "r²SCAN", "program": "dft", "energy_above_hull_meV_per_atom": 0, "magnetic_order": "none"}, "notes_on_the_results": {"notes": ["Its heat of solution on Si is −3.45 eV, counted from black As (space group Cmce, not its usual form), so dissolving it gives off heat. That is for the growth of the host that favours the solute most, with a chemical potential, counted from the element at 0 K, of −2.16 eV for Si, in equilibrium with elemental Sc. The heat would be 0.73 eV on Sc2 and 1.30 eV on Sc1, in the growth that favours each. So those differences needn't be site preferences. The As prefers the site of Si to that of Sc2 by 4.81 eV where the host is grown poorest in Si, and the site of Si to that of Sc2 by 3.13 eV where it is poorest in Sc. At saturation the heat on Si is −0.11 eV, with chemical potentials, counted from the elements at 0 K, of −3.07 eV for As and −1.89 eV for Si, in equilibrium with solid Sc₁₀Si₃As₃ from Alexandria. That heat depends on how stable solid Sc₁₀Si₃As₃ really is, for which only a predicted structure was used. With little or no cost even then, it may dissolve far beyond the dilute limit, or form a compound that isn't listed.", "With the As on Si, relaxing moves the nearest atoms: 9 Sc by 0.02 Å outwards on average. The As ends 0.04 Å off the site, and as nearest neighbours has 9 Sc at 2.72 to 3.17 Å. By the cell's stress and the host's bulk modulus, each atom of As would shrink the crystal by 0.8 Å³, or 4% of a mean atom's volume. This state has no moments, and no run started with one on the solute.", "On Sc2 the As would change the volume by +5.6 Å³, ends 1.89 Å off the site, and has 5 Sc at 2.64 to 2.91 Å. On Sc1 it would change the volume by −0.8 Å³, and has 6 Si at 2.55 to 3.29 Å and 8 Sc at 2.76 to 3.78 Å.", "Its binding energy with a vacancy of Si at 3.36 Å is 0.01 eV, which is too little to tell from none. There the As, which is on Si, moves 0.11 Å towards the empty site. With other neighbours it is 0.31 eV for Sc2 at 2.87 Å, 0.29 eV for Sc1 at 2.83 Å, 0.26 eV for Sc2 at 2.72 Å and 0.17 eV for Sc2 at 3.15 Å. Each is counted from the solute and the vacancy in cells of their own, with every cell corrected for its strain. A lone vacancy takes 1.02 eV on Si, 2.69 eV on Sc1 and 3.27 eV on Sc2, in the growth for which the heat of solution is given. A kind that takes over 0.3 eV more than the cheapest is rare, and its binding doesn't count. The binding of 0.01 eV is counted from cells with net moments of 1.8 μB for the pair, 1.8 for the lone vacancy and 0.0 for the lone As, which the real crystal may lack.", "No site between the atoms was calculated. Each cell was relaxed again after the As, or a lone vacancy's neighbour, had been pushed 0.3 Å off its place, so that no symmetry could hold it. That lowered the cell's energy by 0.06 eV for the lone As on Sc1, and the results above are for that form. A lower form may still have been missed. Zero-point motion and the entropy of vibrations are left out.", "The remaining notes are on the crystal's structure and ground state.", "Learned potentials relaxed some other structures of this formula and put them higher, and DFT didn't calculate them, so one may still be lower."]}, "run_times": {"this_property": ["Choice of a supercell: 2 s on 16 vCPUs (AMD EPYC).", "r²SCAN single point (16 atoms, 525 k-points): 16 min on 4 vCPUs (AMD EPYC 7R43).", "r²SCAN single point, 26 runs: from 52 s (48 atoms, 3×3×3 k-mesh, spin-polarised) to 10 min (47 atoms, 175 k-points, spin-polarised) on 16 vCPUs (AMD EPYC), summing to 78 min.", "r²SCAN relaxation in a fixed cell, 40 runs (3×3×3 k-mesh): from 24 s (47 atoms, 5 steps) to 3.8 min (47 atoms, spin-polarised, 5 steps) on 16 vCPUs, summing to 54 min.", "Together these used 36 vCPU-hours.", "Its runs, timed or not, include those on the perfect crystal, but not any shared ones behind its elements' energies and its competing phases."]}}